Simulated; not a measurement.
{"formula": "Fe4Al13", "space_group": "C2/m", "property": "relaxed structure and ground state", "method": {"name": "rev-vdW-DF2", "program": "VASP 6.6.1", "in_general": "The crystal is relaxed with density functional theory in VASP, a plane-wave PAW code, using rev-vdW-DF2, a nonlocal van der Waals functional, with spin. DFT starts from a learned potential's guess (PET-MAD or PET-OMat) where that lies near the starting structure, and from the starting structure too where the guess goes far. A few collinear magnetic orders are tried wherever a moment survives, and the relaxation keeps the starting symmetry unless such an order lowers it. All this is at 0 K, for perfectly ordered crystals, without zero-point energy, spin–orbit coupling or a Hubbard U. VASP gives the energies, forces and stresses, and our own optimiser moves the atoms and the cell, with the stress corrected for the finite cutoff."}, "values": {"volume_Å3_per_atom": 14.25, "density_g_per_cm3": 3.94, "formation_energy_eV_per_atom": -0.34, "band_gap_eV": 0.0, "magnetic_order": "none"}, "structure": {"cell": {"a": 15.373, "b": 8.005, "c": 12.395, "beta": 107.7}, "sites": [["Fe", "4i", 0.0981, 0, 0.5146], ["Fe", "4i", 0.0987, 0, 0.8764], ["Fe", "4i", 0.4091, 0, 0.512], ["Fe", "4i", 0.4147, 0, 0.1173], ["Fe", "8j", 0.1799, 0.2925, 0.2221], ["Al", "2a", 0, 0, 0], ["Al", "4h", 0, 0.2498, 0.5], ["Al", "4i", 0.0217, 0, 0.67], ["Al", "4i", 0.1767, 0, 0.2188], ["Al", "4i", 0.196, 0, 0.7279], ["Al", "4i", 0.2588, 0, 0.5373], ["Al", "4i", 0.2627, 0, 0.966], ["Al", "4i", 0.4122, 0, 0.7114], ["Al", "4i", 0.4262, 0, 0.9197], ["Al", "4i", 0.435, 0, 0.3269], ["Al", "8j", 0.0076, 0.2333, 0.17], ["Al", "8j", 0.1318, 0.2117, 0.3901], ["Al", "8j", 0.1369, 0.2188, 0.022], ["Al", "8j", 0.1782, 0.2805, 0.8344], ["Al", "8j", 0.1855, 0.2822, 0.6109]], "relaxed_in": "rev-vdW-DF2", "starting_structure": "a calculated one from the Materials Project", "before_relaxation": {"space_group": "C2/m", "cell": {"a": 15.302, "b": 7.987, "c": 12.301, "beta": 107.75}, "sites": [["Fe", "4i", 0.0967, 0, 0.5145], ["Fe", "4i", 0.0979, 0, 0.8763], ["Fe", "4i", 0.4092, 0, 0.5121], ["Fe", "4i", 0.4154, 0, 0.118], ["Fe", "8j", 0.1806, 0.2944, 0.2231], ["Al", "2a", 0, 0, 0], ["Al", "4h", 0, 0.251, 0.5], ["Al", "4i", 0.0206, 0, 0.6709], ["Al", "4i", 0.1748, 0, 0.2184], ["Al", "4i", 0.1942, 0, 0.7283], ["Al", "4i", 0.2599, 0, 0.544], ["Al", "4i", 0.263, 0, 0.9627], ["Al", "4i", 0.4147, 0, 0.7135], ["Al", "4i", 0.426, 0, 0.9202], ["Al", "4i", 0.434, 0, 0.3266], ["Al", "8j", 0.0072, 0.2342, 0.1689], ["Al", "8j", 0.1318, 0.2133, 0.3906], ["Al", "8j", 0.1376, 0.2186, 0.0223], ["Al", "8j", 0.1778, 0.2797, 0.8352], ["Al", "8j", 0.1853, 0.2827, 0.6111]]}}, "notes_on_the_results": {"notes": ["Relaxed Fe₄Al₁₃: space group C2/m, 51 atoms in the primitive cell, 14.25 Å³ per atom, 3.94 g/cm³", "Neighbours: Fe1 and Fe3 have 10 Al at 2.40 to 2.77 Å and 1 Fe at 2.90 to 2.93 Å. Fe2 has 10 Al at 2.43 to 2.70 Å. Fe4 has 11 Al at 2.45 to 2.86 Å. Fe5 has 9 Al at 2.34 to 2.60 Å. Al1 has 2 Fe at 2.46 Å and 8 Al (4 at 2.69 and 4 at 2.79 Å). Al2 has 4 Fe (2 at 2.47 and 2 at 2.48 Å) and 8 Al (4 at 2.78, 2 at 2.85 and 2 at 2.88 Å). Al3 has 3 Fe (1 at 2.46, 1 at 2.47 and 1 at 2.54 Å) and 7 Al at 2.56 to 2.86 Å. Al4, Al6 and Al7 have 2 Fe at 2.34 to 2.51 Å and 10 Al at 2.67 to 3.11 Å. Al5 and Al9 have 4 Fe at 2.46 to 2.70 Å and 7 Al at 2.52 to 2.82 Å. Al8 has 4 Fe (1 at 2.46, 2 at 2.48 and 1 at 2.86 Å) and 7 Al at 2.52 to 2.67 Å. Al10 has 3 Fe (1 at 2.44, 1 at 2.52 and 1 at 2.61 Å) and 7 Al at 2.53 to 2.88 Å. Al11 has 3 Fe (1 at 2.43, 1 at 2.54 and 1 at 2.57 Å) and 9 Al at 2.67 to 3.11 Å. Al12, Al14 and Al15 have 3 Fe at 2.45 to 2.77 Å and 9 Al at 2.62 to 3.06 Å. Al13 has 3 Fe (1 at 2.44, 1 at 2.46 and 1 at 2.80 Å) and 9 Al at 2.64 to 3.09 Å.", "Formation energy: −0.340 eV per atom, from ferromagnetic bcc Fe (space group Im-3m) and fcc Al (space group Fm-3m).", "Magnetism: no moments. No lower state came from starting with parallel or opposed spins.", "Band gap (rev-vdW-DF2): none, so it is a metal. The density of states at the Fermi level, averaged over about 0.1 eV, is 0.34 per eV per atom."]}, "run_times": {"this_calculation": ["The learned potential PET-OMat, first guess at the structure, which DFT may not use (51 atoms): 12 s on 4 vCPUs (AMD EPYC).", "VASP, rev-vdW-DF2 single point, 13 runs (51 atoms): from 6.3 min (48 k-points, light settings) to 26 min (30 k-points, spin-polarised, light settings) on 32 vCPUs, summing to 3.0 h.", "The learned potential PET-OMat, finite-difference Hessian to precondition DFT's relaxation (51 atoms): 18 s on 4 vCPUs (Intel Xeon).", "VASP, rev-vdW-DF2 relaxation (51 atoms, 30 k-points, 5 steps): 26 min on 32 vCPUs (AMD EPYC).", "VASP, rev-vdW-DF2 single point with band energies (51 atoms, 72 k-points, bands at 77 k-points): 35 min on 32 vCPUs (AMD EPYC).", "Together these used 129 vCPU-hours."]}}